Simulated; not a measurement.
{"formula": "Nb2Pd3Se8", "space_group": "Pbam", "property": "point defect", "of": {"defect": "interstitial H"}, "method": {"name": "HSE06 supercell at one k-point, with the atoms held where r²SCAN left them after a search in PBEsol, and corrected for its size", "program": "VASP 6.6.1, with our DFT code for the band gap and the permittivities, and pydefect 0.10.1 for the correction"}, "notes": ["Charges from +1 to −1 were calculated, in a supercell of 78 atoms whose images lie 10.8 Å apart. There, at one mean-value k-point, away from Γ, VASP relaxed twelve defect structures with PBEsol, and then, with r²SCAN, the best at each charge that the defect held. A relaxation stops, often at its first step in the second functional, once it is predicted to gain under 4 meV more in the first or 8 meV in the second, and that gain is counted. One that runs out of steps may have up to 50 meV left. The size correction (after Kumagai and Oba) uses a static permittivity of 12.9 to 19.2 by axis.", "This method has missed carriers that trap themselves on low-spin Co in its oxides, so it may miss one on Pd here, and a level near a band edge may in truth be deeper.", "Only its likeliest places were calculated, so a lower one may have been missed. Only the nearest neighbours are listed, so longer bonds may be left out."], "caution": "Some of these results are doubtful; see the notes after them.", "structure": {"cell": {"a": 11.029, "b": 15.384, "c": 3.592}, "sites": [["Pd", "2a", 0, 0, 0], ["Pd", "4g", 0.1398, 0.2776, 0], ["Nb", "4h", 0.2, 0.8776, 0.5], ["Se", "4g", 0.0316, 0.8427, 0], ["Se", "4g", 0.2227, 0.0011, 0], ["Se", "4h", 0.0672, 0.3756, 0.5], ["Se", "4h", 0.2341, 0.7131, 0.5]], "relaxed_in": "r²SCAN", "starting_structure": "a calculated one from the Materials Project"}, "values": {"host_band_gap_eV": 1.01, "stable_charges": [1, 0], "transition_levels": [{"charges": "+1/0", "above_valence_band_eV": null, "below_conduction_band_eV": null}]}, "ground_state": {"method": "r²SCAN", "program": "our DFT code", "energy_above_hull_meV_per_atom": 0, "magnetic_order": "none"}, "notes_on_the_results": {"notes": ["VASP then ran HSE06 on three of the defect's structures and on the perfect cell, with the atoms held. Those are the states that were stable in r²SCAN or might become so, and the hybrid hasn't tested any other charge. The valence-band top is the perfect cell's highest level, moved by r²SCAN's step from its k-point to the true top, and the gap of 1.0 eV is HSE06's by our DFT code.", "A carrier that is widely spread in r²SCAN isn't shown to be localised in the hybrid. In so small a cell its exchange with itself and the size correction then make its level too deep, so that isn't settled.", "As the Fermi level rises through the gap, the defect's charge goes from +1 to 0. (+1/0) isn't settled, and came out 0.78 eV above the valence-band top and 0.23 eV below the conduction-band bottom. No negative state was found to be stable in the gap (though the crossing (0/−1) lies only 0.01 eV inside the conduction band).", "Counting from the valence-band top, the study from r²SCAN's energies, in the same gap, has (+1/0) at 0.88 eV.", "At a charge of +1, it has 2 Pd at 1.72 Å. At a charge of 0, with one unpaired electron and 80% of the atoms' spin on two Pd and six Nb, it has 2 Pd at 1.73 Å.", "The remaining notes are on the crystal's structure and ground state.", "At its size, the gap in r²SCAN is typically 20 to 40% too narrow, by our tests, and can be under half the real one."], "on_the_method": {"known_error": "This sort of defect wasn't checked systematically, but donors' levels deeper than 0.1 eV were 0.3 eV from measured ones on average, and anion vacancies' 0.5 eV."}}, "run_times": {"this_property": ["Our DFT code, r²SCAN single point (26 atoms, 20 k-points): 37 s on 4 vCPUs (Intel Xeon).", "Our DFT code, HSE06 single point with band energies (26 atoms, 24 k-points, bands at 4 k-points): 7.4 min on 32 vCPUs (Intel Xeon).", "Our DFT code, HSE06 single point (26 atoms, 24 k-points): 7.0 min on 32 vCPUs (Intel Xeon).", "Our DFT code, r²SCAN single point with band energies (26 atoms, 32 k-points, bands at 4 k-points): 84 s on 4 vCPUs (Intel Xeon).", "Our DFT code, r²SCAN DFPT Γ-point phonons, permittivity and Born charges with their ground state (26 atoms, 72 k-points, further k-points of its own for the field's response): 11 min on 16 vCPUs (Intel Xeon).", "pydefect, finite-size charge corrections, 14 runs: 2 s each on 4 vCPUs (AMD EPYC), summing to 28 s.", "Its runs, timed or not, include those on the perfect crystal, and the semilocal search for the defect's structures."]}}